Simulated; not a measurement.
{"formula": "Pb5S2I6", "space_group": "C2/m", "property": "relaxed structure and ground state", "method": {"name": "PBE0", "program": "dft", "in_general": "The crystal is relaxed with density functional theory in a plane-wave PAW code, using PBE0, a hybrid functional with a quarter of exact exchange, with spin. DFT starts from a learned potential's guess (PET-MAD or PET-OMat) where that lies near the starting structure, and from the starting structure too where the guess goes far. A few collinear magnetic orders are tried wherever a moment survives, and the relaxation keeps the starting symmetry unless such an order lowers it. All this is at 0 K, for perfectly ordered crystals, without zero-point energy, spin–orbit coupling, a Hubbard U or long-range dispersion forces. Here r²SCAN relaxes each crystal first and searches its magnetic orders. PBE0 then relaxes it again on a coarser k-mesh, and its energy is corrected to the usual mesh by the change that r²SCAN shows between the two. In HSE06, where we tested it, that leaves an error of about 2 meV per atom in an insulator, and up to 20 in a metal. Where both functionals give a crystal no moments and a gap of over 0.15 eV, and r²SCAN shows that the coarser mesh displaces its structure, that is corrected in the same way.", "caveats": ["Here k is in the reciprocal axes of the conventional cell. PBE0 is meant for wide gaps. In our tests, those that it put under 5 eV were 0.5 eV too wide on average, though ZnO's and AgCl's were a little too narrow.", "Spin–orbit coupling, which is left out, may narrow this gap. In our tests on 186 insulators with lead, pooled over methods from PBE and r²SCAN to hybrids and G₀W₀, it took 0.3 eV off the gap in the median, and up to 1.4."]}, "values": {"volume_Å3_per_atom": 37.96, "density_g_per_cm3": 6.26, "formation_energy_eV_per_atom": -0.695, "band_gap_eV": 3.21, "least_direct_gap_eV": 3.21, "magnetic_order": "none"}, "structure": {"cell": {"a": 14.93, "b": 4.487, "c": 14.908, "beta": 98.79}, "sites": [["Pb", "2a", 0, 0, 0], ["Pb", "4i", 0.1322, 0, 0.4637], ["Pb", "4i", 0.2138, 0, 0.7545], ["S", "4i", 0.2799, 0, 0.5946], ["I", "4i", 0.1303, 0, 0.1987], ["I", "4i", 0.3742, 0, 0.072], ["I", "4i", 0.4235, 0, 0.363]], "relaxed_in": "PBE0", "starting_structure": "a measured one from the Crystallography Open Database", "before_relaxation": {"space_group": "C2/m", "cell": {"a": 14.338, "b": 4.437, "c": 14.552, "beta": 98.04}, "sites": [["Pb", "2a", 0, 0, 0], ["Pb", "4i", 0.1266, 0, 0.4633], ["Pb", "4i", 0.2164, 0, 0.7606], ["S", "4i", 0.2803, 0, 0.5943], ["I", "4i", 0.1185, 0, 0.2043], ["I", "4i", 0.3637, 0, 0.064], ["I", "4i", 0.4266, 0, 0.3565]]}}, "measured": ["Measured at an unlisted temperature: a = 14.338 Å, b = 4.437 Å, c = 14.552 Å and β = 98.04° (Zeitschrift für Naturforschung B 25, 223, 1970; COD 7222854). The relaxed volume is 7.7% larger. In the measured cell, the relaxed fractional coordinates put every atom within 0.20 Å of its measured place."], "notes_on_the_results": {"notes": ["Relaxed Pb₅S₂I₆: space group C2/m, 13 atoms in the primitive cell, 37.96 Å³ per atom, 6.26 g/cm³", "Neighbours: Pb1 has 6 I (4 at 3.21 and 2 at 3.29 Å) [PbI₆ octahedron]. Pb2 has 3 S (1 at 2.71 and 2 at 2.80 Å) and 5 I (2 at 3.61 and 3 at 3.95 Å). Pb3 has 1 S at 2.72 Å and 6 I (2 at 3.23, 2 at 3.35 and 2 at 3.81 Å). S has 4 Pb (1 at 2.71, 1 at 2.72 and 2 at 2.80 Å). I1 has 3 Pb (2 at 3.23 and 1 at 3.29 Å). I2 has 4 Pb (2 at 3.21 and 2 at 3.81 Å, the nearest two 89° apart). I3 has 6 Pb (2 at 3.35, 2 at 3.61 and 2 at 3.95 Å).", "The strongest bonds, judged by their lengths, form layers, and the shortest contact between those is Pb–I at 3.81 Å.", "Formation energy: −0.695 eV per atom, from fcc Pb (space group Fm-3m), orthorhombic S₈ (space group Fddd) and solid I₂ (space group Cmce).", "Magnetism: no moments.", "r²SCAN had relaxed the crystal to 37.44 Å³ per atom.", "Band gap (PBE0): 3.21 eV, direct, at the zone-boundary point k = (1, 0, 0). Spin–orbit coupling, which is left out, may narrow this gap. In our tests on 186 insulators with lead, pooled over methods from PBE and r²SCAN to hybrids and G₀W₀, it took 0.3 eV off the gap in the median, and up to 1.4. On this structure r²SCAN's gap is 2.21 eV, and direct. Here k is in the reciprocal axes of the conventional cell. PBE0 is meant for wide gaps. In our tests, those that it put under 5 eV were 0.5 eV too wide on average, though ZnO's and AgCl's were a little too narrow."]}, "run_times": {"this_calculation": ["r²SCAN single point, 3 runs (13 atoms): from 8 s (15 k-points) to 33 s (25 k-points, spin-polarised) on 4 vCPUs (Intel Xeon), summing to 64 s.", "r²SCAN relaxation, 2 runs (13 atoms): 9 s (80 k-points, 2 steps) and 11 s (25 k-points, 7 steps) on 16 vCPUs.", "PBE0 relaxation (13 atoms, 15 k-points, 7 steps): 74 s on 16 vCPUs (AMD EPYC).", "r²SCAN single point with band energies (13 atoms, 25 k-points, bands at 63 k-points): 11 s on 16 vCPUs (Intel Xeon).", "r²SCAN single point with band energies (13 atoms, 25 k-points, bands at 10 k-points): 14 s on 4 vCPUs (Intel Xeon).", "PBE0 single point with band energies (13 atoms, 25 k-points, bands at 5 k-points): 42 s on 16 vCPUs (AMD EPYC).", "Together these used 44 vCPU-minutes."]}}